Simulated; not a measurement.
{"formula": "Li4GeTcO6", "space_group": "C2", "property": "effective masses", "method": {"name": "r²SCAN without spin–orbit coupling or phonons, as the bare bands' conductivity masses, averaged over each edge's carriers at 300 K", "program": "The DFT code and BoltzTraP2 26.3.1"}, "notes": ["A carrier's mass is the harmonic mean over directions.", "The distance to the next band is the least at one k-point, among the states within 0.1 eV of the edge.", "The masses are averaged over magnetic domains.", "The moments are held in their order, which a real crystal may have lost at 300 K. Another order, even of nearly the same energy, can halve or double a heavy mass.", "The remaining notes are on the crystal's structure and ground state.", "r²SCAN can choose the wrong magnetic order, or give one to a crystal that really has none."], "caution": "Some of these results are doubtful; see the notes after them.", "values": {"electron_mass_mₑ": 5.4, "electron_masses_by_direction_mₑ": {"along b": 3.4, "at 8° from [10−1]": 5.1, "at 8° from [101]": 16}, "electron_density_of_states_mass_mₑ": 6.4, "effective_density_of_conduction_states_at_300_K_per_cm3": 4.1e+20, "distance_to_the_next_conduction_band_of_its_spin_eV": 0.15, "hole_mass_mₑ": 6.2, "hole_masses_by_direction_mₑ": {"along b": 3.4, "at 9° from [10−1]": 8.2, "at 9° from [101]": 16}, "hole_density_of_states_mass_mₑ": 9.2, "effective_density_of_valence_states_at_300_K_per_cm3": 7e+20, "distance_to_the_next_valence_band_of_its_spin_eV": 0.09}, "structure": {"cell": {"a": 5.078, "b": 8.79, "c": 5.065, "beta": 109.66}, "sites": [["Li", "2a", 0, 0, 0], ["Li", "2a", 0, 0.3213, 0], ["Li", "2a", 0, 0.671, 0], ["Li", "2b", 0, 0.1621, 0.5], ["Ge", "2b", 0, 0.8297, 0.5], ["Tc", "2b", 0, 0.4955, 0.5], ["O", "4c", 0.2212, 0.6703, 0.7293], ["O", "4c", 0.2354, 0.8357, 0.2754], ["O", "4c", 0.2419, 0.981, 0.7271]], "relaxed_in": "r²SCAN", "starting_structure": "a calculated one from the Open Quantum Materials Database"}, "ground_state": {"method": "r²SCAN", "program": "dft", "energy_above_hull_meV_per_atom": 21, "magnetic_order": "antiferromagnetic"}, "notes_on_the_results": {"notes": ["The gap of these bands, 2.01 eV, is well under HSE06's, 3.36, so their edges may be other states than the real ones, or have other shapes.", "The magnetic cell is twice as large as the crystal's primitive cell. That folds the bands, so the next band can be the same one, brought from another wavevector.", "The remaining notes are on the crystal's structure and ground state.", "A non-collinear magnetic order, of which none was calculated, is likely to be lower.", "Without a U, the gap in r²SCAN of a compound with moments on an open d shell can be several times too narrow."], "on_the_method": {"known_error": "We have no test on magnets or on bands as narrow as its electrons' and holes', whose masses depend strongly on the functional, and whose real carriers often hop as small polarons."}}, "run_times": {"this_property": ["r²SCAN single point with band energies, 4 runs (24 atoms, 180 k-points, spin-polarised): from 61 s (bands at 309 k-points) to 2.3 min (bands at 320 k-points) on 16 vCPUs (Intel Xeon), summing to 6.2 min.", "BoltzTraP2, band interpolation and Boltzmann transport (24 atoms, 12 bands, 401 irreducible k-points): 6 s on 4 vCPUs (Intel Xeon).", "Together these used 1.7 vCPU-hours."]}}